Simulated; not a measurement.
{"formula": "Cu2SbSe3", "space_group": "C2/m", "property": "band gap", "method": {"name": "HSE06, without phonons or spin–orbit coupling", "program": "dft", "known_error": "In our tests HSE06 closed several narrow gaps, of up to 0.3 eV, and an optical one of 0.75 eV. A zero can also be false where the real crystal has a lower symmetry."}, "notes": ["The calculation keeps the crystal's symmetry, so it could miss a gap that needs orbitals or charges to order, or atoms to pair."], "values": {"band_gap_eV": 0.0, "band_gap_with_spin_orbit_eV": null}, "structure": {"cell": {"a": 21.243, "b": 3.931, "c": 6.81, "beta": 104.59}, "sites": [["Cu", "4i", 0.0445, 0, 0.1566], ["Cu", "4i", 0.2828, 0, 0.598], ["Sb", "4i", 0.3569, 0, 1.0144], ["Se", "4i", 0.0611, 0, 0.7845], ["Se", "4i", 0.246, 0, 0.232], ["Se", "4i", 0.4033, 0, 0.6811]], "relaxed_in": "r²SCAN+rVV10", "starting_structure": "a calculated one from the Alexandria database"}, "ground_state": {"method": "r²SCAN+rVV10", "program": "dft", "energy_above_hull_meV_per_atom": 91, "band_gap_eV": 0.0, "band_gap_with_spin_orbit_eV": 0.0, "magnetic_order": "none"}, "notes_on_the_results": {"notes": ["HSE06 with spin–orbit coupling wasn't run, since so plain a metal would have no gap with it either."]}, "run_times": {"this_property": ["HSE06 single point with band energies (12 atoms, 80 k-points, bands at 8 k-points): 61 s on 16 vCPUs (Intel Xeon).", "HSE06 single point (12 atoms, 80 k-points): 29 s on 16 vCPUs (AMD EPYC).", "Together these used 24 vCPU-minutes."]}}